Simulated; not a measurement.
{"formula": "Te", "space_group": "R-3", "property": "surface energy and band edges", "of": {"face": "(1 0 -1 1)", "termination": "Te, with Te at 0.63 Å, Te at 1.13 Å, Te at 1.76 Å and Te at 2.25 Å beneath it as cut"}, "method": {"name": "r²SCAN+rVV10 on a slab, with HSE06 for the band edges that are marked so", "program": "dft", "known_error": "In our tests on ten faces, ionisation energies were on average 0.4 eV off in HSE06 and 0.8 in r²SCAN, and up to 1.1 and 1.7 too low (MgO), and seven faces' affinities 0.3 and 0.4 eV off on average, and up to 0.9 and 1.2; the surface energy is untested."}, "notes": ["Layers, chains or molecules can stay where the learned potential left them, with forces under the limit, so the outer atoms' moves are unsure.", "The cut breaks only long contacts, 4.2 Te–Te (3.32 Å) per nm², for the two new faces together.", "The slab is bare and stoichiometric. A learned potential (PET-OMat) chose its cut and starting positions, from which r²SCAN+rVV10 relaxed it, with its middle held. A reconstruction may have been missed.", "The values leave out spin–orbit coupling.", "The remaining notes are on the crystal's structure and ground state.", "Without spin–orbit coupling, a narrow gap in r²SCAN+rVV10 of a compound of Sb, Te, Hg or Tl can be too wide as well as too narrow."], "structure": {"cell": {"a": 12.228, "c": 4.813}, "sites": [["Te", "18f", 0.0377, 0.2191, 0.1476]], "relaxed_in": "r²SCAN+rVV10", "starting_structure": "a calculated one from the Alexandria database", "slab": {"atoms": 36, "thickness_A": 26.3, "surface_cell": {"a": 7.24, "b": 7.24, "gamma": 115.2}}}, "values": {"surface_energy_J_per_m2": 0.23, "ionisation_energy_eV": 4.89, "electron_affinity_eV": 4.3, "ionisation_energy_hse06_eV": 5.04, "electron_affinity_hse06_eV": 4.15, "gap_at_face_eV": 0.59, "tensile_surface_stress_averaged_over_directions_N_per_m": 0.0, "outer_atoms_move_out_from_slab_middle_A": {"Te": -0.04}}, "measured": ["Measured on Te (P3121): electron affinity 4.6 eV.", "Measured on Te (P3121): ionisation energy 4.9 eV (photoemission threshold)."], "ground_state": {"method": "r²SCAN+rVV10", "program": "dft", "energy_above_hull_meV_per_atom": 27, "magnetic_order": "none"}, "notes_on_the_results": {"notes": ["The remaining notes are on the crystal's structure and ground state.", "The crystal lies 27 meV per atom above another structure of this formula, a measured one (COD 9008580) in space group P3_221, whose strongest bonds, judged by their lengths, form chains."]}, "run_times": {"this_property": ["The learned potential PET-OMat, first guess at the structure, which DFT may not use (6 atoms): 11 s on 4 vCPUs (AMD EPYC).", "The learned potential PET-OMat, screening and relaxations of candidate slabs, 3 runs (at most 128 atoms): from 25 s (1 face) to 2.0 min (14 faces) on 16 vCPUs, summing to 2.9 min.", "r²SCAN+rVV10 relaxation in a fixed cell, 10 runs (cell with vacuum): from 29 s (24 atoms, 20 k-points, 4 steps) to 68 s (36 atoms, 16 k-points, 5 steps) on 16 vCPUs (AMD EPYC), summing to 6.7 min.", "r²SCAN+rVV10 single point, 15 runs (cell with vacuum): from 7 s (18 atoms, 12 k-points) to 53 s (42 atoms, 16 k-points) on 16 vCPUs (AMD EPYC), summing to 5.5 min.", "r²SCAN+rVV10 single point, 3 runs (6 atoms): from 19 s (160 k-points) to 21 s (144 k-points) on 4 vCPUs, summing to 61 s.", "r²SCAN+rVV10 single point with band energies, 5 runs (cell with vacuum): from 31 s (24 atoms, 24 k-points, bands at 29 k-points) to 74 s (42 atoms, 16 k-points, bands at 20 k-points) on 16 vCPUs (AMD EPYC), summing to 4.3 min.", "r²SCAN+rVV10 single point with band energies (6 atoms, 112 k-points, bands at 1 k-point): 9 s on 4 vCPUs (Intel Xeon).", "HSE06 single point with band energies (6 atoms, 112 k-points, bands at 12 k-points): 28 s on 16 vCPUs (AMD EPYC).", "HSE06 single point, 5 runs (cell with vacuum): from 47 s (18 atoms, 12 k-points) to 2.1 min (30 atoms, 9 k-points) on 16 vCPUs (AMD EPYC), summing to 7.0 min.", "Together these used 7.2 vCPU-hours.", "These runs were for 5 cuts of its faces together."]}}